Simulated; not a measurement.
{"formula": "CaNi4O8", "space_group": "R-3m", "property": "refractive index and optical absorption", "method": {"name": "r²SCAN+U by independent particles, moved to HSE06's gap, without excitons, local fields, phonons or spin–orbit coupling", "program": "dft", "known_error": "We have no test on magnets, and in our tests on 54 other crystals with direct gaps over 1.2 eV, it missed the refractive index measured below the gap by 3% on average."}, "notes": ["The onsets share the error of HSE06's gap. In our tests on 44 magnetic insulators of 3d metals, HSE06 missed the measured gap, mostly an edge of absorption, by 0.7 eV on average, and was usually too wide.", "The remaining notes are on the crystal's structure and ground state.", "In our tests on oxides of divalent Mn or Ni, the gap in r²SCAN with a U was mostly too narrow, by up to 1.8 eV.", "r²SCAN+U can choose the wrong magnetic order, or give one to a crystal that really has none."], "caution": "Some of these results are doubtful; see the notes after them.", "structure": {"cell": {"a": 5.662, "c": 16.746}, "sites": [["Ca", "3a", 0, 0, 0], ["Ni", "3b", 0, 0, 0.5], ["Ni", "9d", 0.5, 0, 0.5], ["O", "6c", 0, 0, 0.2233], ["O", "18h", 0.1557, 0.8443, 0.1073]], "relaxed_in": "r²SCAN+U (U = 2.4 eV on Ni)", "starting_structure": "a calculated one from the Materials Project"}, "values": {"refractive_index_at_long_wavelengths": 2.47, "electronic_permittivity": 6.09, "refractive_index_at_589_nm": 2.78, "refractive_index_at_589_nm_by_polarisation": {"across c": 2.99, "along c": 2.31}, "birefringence_at_long_wavelengths": 0.466, "birefringence_at_589_nm": 0.68, "abbe_number": null, "onset_of_direct_absorption_at_1_per_μm_eV": 2.29, "onset_above_band_gap_eV": 0.53, "onset_of_direct_absorption_at_10_per_μm_eV": 2.79, "direct_absorption_at_589_nm_per_μm": 0.37, "efficiency_of_an_ideal_solar_cell_0.5_μm_thick_by_direct_absorption_percent": 13.6}, "ground_state": {"method": "r²SCAN+U", "program": "dft", "energy_above_hull_meV_per_atom": 24, "magnetic_order": "antiferromagnetic"}, "notes_on_the_results": {"notes": ["Every transition is moved up by 1.13 eV, which makes the least direct gap 1.76 eV, as in HSE06. That is also its band gap.", "The transition across r²SCAN+U's least direct gap is forbidden or nearly so: its Kane energy 2|p|²/m is under 0.01 eV. The first transition at that point whose mean Kane energy is 1 eV or more lies 1.78 eV higher.", "Direct absorption that is under 1 per μm, but can still matter in a thick piece, begins at the least direct gap of 1.76 eV.", "Some polarisation reaches 1 per μm at 2.14 eV, and at 2.58 eV all of them do, a spread of 0.43 eV. By axis, it is first reached at 2.26 eV across c and 2.57 eV along c.", "Up to 9 eV, the mean ε₂, smoothed, has a peak of 12 at 3.9 eV.", "Light of 589 nm lies above the direct gap, so the index there is the real part of a complex one, which we haven't tested and which can change fast with the wavelength. The mean index rises by 0.3448 from 656 to 486 nm, for an Abbe number of 5.2, which doesn't count, since the crystal absorbs at or near those wavelengths.", "Sunlight (AM1.5G) offers 20.8 mA/cm² above the band gap of 1.76 eV, of which a film 500 nm thick on a mirror, with no reflection at its front, absorbs 10.2. With only the radiative loss of a perfect absorber with that gap, a film's efficiency would be 13.6%. That is as uncertain as the absorption near the edge.", "The shift exceeds the gap that it corrects, so the strength of the absorption near the edge is uncertain. Where that absorption is strong, the index is uncertain too, even at long wavelengths. In a magnet one shift for all transitions is crude, and those within an ion's own shell, which colour many such crystals, are missing.", "The order of its spins splits polarisations that the given structure makes alike, so the spread of the onsets is unsure, and the birefringence may owe something to that order."]}, "run_times": {"this_property": ["HSE06 single point with band energies (26 atoms, 30 k-points, bands at 4 k-points, spin-polarised): 14 min on 16 vCPUs (Intel Xeon).", "r²SCAN+U single point with independent-particle optics, 2 runs (26 atoms, 200 k-points, spin-polarised): 3.1 min (1 k-point for the optics, 83 empty bands) and 66 min (121 empty bands) on 16 vCPUs.", "Together these used 22 vCPU-hours."]}}